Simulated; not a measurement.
{"material": "monolayer TiS₃ on Ca₂N", "family": "contacts to monolayer semiconductors", "design": {"channel": "TiS3", "contact": "Ca2N", "face": null}, "system": "monolayer TiS₃ on Ca₂N", "channel": "TiS₃", "contact": "Ca₂N", "contact_structure": "rhombohedral", "contact_face": "(0001)", "method": "One unstrained sheet on a slab of the contact, relaxed in r²SCAN+rVV10 by our DFT code, with 0.1 eV of Gaussian smearing, from a structure that the learned potential PET-MAD had chosen and relaxed. The free sheet's HSE06 band edges, with spin–orbit shifts from r²SCAN in VASP, are placed by the electrostatic potential at the sheet's innermost atoms. The values are the cells' weighted mean.", "check_against_measurements": {"summary": "Against published spectra of 18 monolayers on clean conductors (such as those of Bruix et al.), hole barriers were 0.20 eV off (root mean square, and 0.64 at worst), and the change from one channel to another 0.13 eV off, while three monolayer transistors' electron barriers (Xing et al. and Liu et al.) were 0.16 to 0.63 eV under the calculated ones. The change from one contact to another is much less sure: in those spectra it was 0.23 eV off, no better than predicting no change (0.20), and in devices, mostly of thicker flakes that were calculated as one sheet, it was 0.34 eV off against 0.42, a gain that rests on one laboratory's series, with only 5 of 14 large calculated changes measured at half their size or more. One more measured contact gave no result, as its relaxation didn't settle. A later comparison, with one spectrum each of MoSSe, WSSe, PtTe₂, phosphorene, arsenene and PbI₂ (such as that of Sakano et al.), was worse: their hole barriers were 0.38 eV off (0.73 for phosphorene), and a change of channel 0.41 eV, against 0.73 for predicting none. Beyond those, only the dichalcogenides of Mo and W, PtSe₂, InSe and GaSe were compared. The other properties, the metallic compounds and most of the other contacts weren't.", "properties": {"electron barrier": {"bar": "missed, with an error of 0.23 eV in a change of contact in spectra, against 0.20 for predicting no change, though it met the bar in devices and, over all the spectra, for a change of channel", "least_change_taken_as_resolved": "0.45 eV"}, "hole barrier": {"bar": "missed, with an error of 0.23 eV in a change of contact in spectra, against 0.20 for predicting no change, though it met the bar in devices and, over all the spectra, for a change of channel", "least_change_taken_as_resolved": "0.45 eV"}}, "failed": {"a barrier's change between two contacts, against spectra": "an error in a change of 0.23 eV, against a bar of 0.40 and 0.20 for predicting no change, though it beat that against devices"}}, "limits": "This is an ideal, clean and static contact to an undoped sheet, unlike a metal that is evaporated straight onto one. The free sheet's edges are moved rigidly, which leaves out the contact's screening of the gap and the mixing of their states. Barriers read from transistors can be far lower. Only pure Fe, Co and Ni have spin, and no charge density wave is looked for, though a contact's free top layer can relax into one. The sheet can shift one thin slab's work function by up to about 0.3 eV.", "caution": "Some of these results are doubtful; see the notes after them.", "definitions": "The electron barrier is the sheet's conduction edge less the Fermi level, and the hole barrier the Fermi level less its valence edge. The spacing is between the two facing planes of atoms. The work of separation parts the two without letting either relax.", "free_sheet": {"structure": "ZrSe₃ type", "lattice_A": [3.401, 5.006], "ionisation_energy_eV": 5.817, "electron_affinity_eV": 4.702}, "values": {"electron_barrier_eV": 0.197, "hole_barrier_eV": 0.918, "work_function_of_slab_underside_eV": 3.604, "vacuum_level_change_on_adding_sheet_eV": 1.422, "rigid_work_of_separation_J_per_m2": 3.029, "spacing_between_outer_planes_A": 2.372}, "cells": [{"contact_thickness": "2 layers", "contact_strains": [0.0189, -0.0323], "area_A2": 153.23, "weight": 0.634, "values": {"electron_barrier_eV": 0.144, "hole_barrier_eV": 0.971, "work_function_of_slab_underside_eV": 3.627, "vacuum_level_change_on_adding_sheet_eV": 1.354, "rigid_work_of_separation_J_per_m2": 3.064, "spacing_between_outer_planes_A": 2.368}, "largest_force_eV_per_A": 0.013, "structure_from_learned_potential": {"cell_A": [[3.401, 5.006, 0.0], [-20.406, 15.018, 0.0], [0.0, 0.0, 31.117]], "symbols": ["Ti", "Ti", "S", "S", "S", "S", "S", "S", "Ti", "Ti", "S", "S", "S", "S", "S", "S", "Ti", "Ti", "S", "S", "S", "S", "S", "S", "Ti", "Ti", "S", "S", "S", "S", "S", "S", "Ti", "Ti", "S", "S", "S", "S", "S", "S", "Ti", "Ti", "S", "S", "S", "S", "S", "S", "Ti", "Ti", "S", "S", "S", "S", "S", "S", "Ti", "Ti", "S", "S", "S", "S", "S", "S", "Ti", "Ti", "S", "S", "S", "S", "S", "S", "Ca", "Ca", "Ca", "Ca", "Ca", "Ca", "Ca", "Ca", "Ca", "Ca", "Ca", "Ca", "Ca", "Ca", "N", "N", "N", "N", "N", "N", "N", "N", "N", "N", "N", "N", "N", "N", "Ca", "Ca", "Ca", "Ca", "Ca", "Ca", "Ca", "Ca", "Ca", "Ca", "Ca", "Ca", "Ca", "Ca", "Ca", "Ca", "Ca", "Ca", "Ca", "Ca", "Ca", "Ca", "Ca", "Ca", "Ca", "Ca", "Ca", "Ca", "N", "N", "N", "N", "N", "N", "N", "N", "N", "N", "N", "N", "N", "N", "Ca", "Ca", "Ca", "Ca", "Ca", "Ca", "Ca", "Ca", "Ca", "Ca", "Ca", "Ca", "Ca", "Ca"], "positions_A": [[-33.655, 34.399, 22.524], [-31.883, 36.916, 19.721], [-33.532, 35.457, 18.419], [-31.991, 35.418, 24.058], [-33.535, 38.047, 18.149], [-31.997, 38.413, 23.986], [-33.59, 36.887, 21.531], [-31.884, 34.382, 20.826], [-30.282, 29.361, 22.622], [-28.521, 31.819, 19.934], [-30.227, 30.732, 18.494], [-28.557, 30.354, 24.1], [-30.224, 32.889, 18.398], [-28.578, 33.355, 24.117], [-30.264, 31.867, 21.676], [-28.604, 29.348, 20.867], [-30.256, 34.378, 22.618], [-28.573, 36.904, 19.898], [-30.215, 35.737, 18.3], [-28.57, 35.397, 24.112], [-30.107, 38.331, 18.48], [-28.599, 38.385, 24.067], [-30.274, 36.915, 21.609], [-28.572, 34.374, 20.853], [-26.877, 29.32, 22.593], [-25.231, 31.848, 19.788], [-26.975, 30.445, 18.422], [-25.135, 30.291, 24.052], [-26.919, 33.07, 18.458], [-25.171, 33.32, 24.098], [-26.848, 31.82, 21.666], [-25.217, 29.321, 20.796], [-23.507, 24.299, 22.404], [-21.792, 26.759, 19.694], [-23.614, 25.782, 18.218], [-21.775, 25.308, 23.852], [-23.663, 27.928, 18.322], [-21.752, 28.249, 23.923], [-23.504, 26.791, 21.483], [-21.871, 24.3, 20.612], [-23.479, 29.288, 22.49], [-21.924, 31.848, 19.82], [-23.603, 30.663, 18.361], [-21.758, 30.29, 23.953], [-23.543, 33.251, 18.416], [-21.746, 33.258, 24.012], [-23.536, 31.834, 21.602], [-21.831, 29.31, 20.671], [-20.098, 24.303, 22.329], [-18.417, 26.767, 19.528], [-20.188, 25.33, 18.31], [-18.405, 25.328, 23.83], [-20.195, 27.917, 18.081], [-18.368, 28.276, 23.847], [-20.073, 26.775, 21.388], [-18.352, 24.308, 20.596], [-16.669, 19.381, 22.443], [-14.808, 21.844, 19.76], [-16.518, 20.774, 18.335], [-15.0, 20.426, 23.949], [-16.598, 22.879, 18.314], [-14.99, 23.351, 23.895], [-16.657, 21.852, 21.433], [-14.932, 19.376, 20.739], [-16.67, 24.326, 22.364], [-15.023, 26.843, 19.664], [-16.647, 25.608, 18.054], [-15.015, 25.389, 23.877], [-16.705, 28.206, 18.28], [-14.989, 28.298, 23.821], [-16.732, 26.824, 21.37], [-14.926, 24.349, 20.631], [0.176, 3.649, 15.696], [-0.124, -0.084, 15.81], [-2.575, 5.856, 15.712], [-2.891, 2.16, 15.701], [-5.377, 7.905, 15.883], [-5.697, 4.358, 15.829], [-8.374, 9.994, 16.119], [-8.608, 6.503, 16.054], [-11.43, 12.06, 16.211], [-11.648, 8.551, 16.164], [-14.501, 14.228, 16.17], [-14.702, 10.666, 16.142], [-17.424, 16.408, 15.945], [-17.684, 12.741, 16.07], [-3.747, 4.136, 14.492], [-0.639, 5.536, 14.392], [-6.614, 6.279, 14.61], [-3.475, 7.728, 14.456], [-9.567, 8.367, 14.779], [-6.372, 9.823, 14.727], [-12.568, 10.428, 14.852], [-9.354, 11.894, 14.832], [-15.557, 12.536, 14.805], [-12.37, 13.982, 14.859], [-18.485, 14.684, 14.66], [-15.338, 16.103, 14.728], [-0.908, 1.898, 14.483], [2.187, 3.296, 14.515], [-1.782, 3.846, 13.226], [1.386, 5.227, 13.226], [-4.666, 6.05, 13.299], [-1.505, 7.489, 13.224], [-7.569, 8.181, 13.526], [-4.417, 9.656, 13.406], [-10.52, 10.231, 13.661], [-7.341, 11.712, 13.612], [-13.484, 12.302, 13.683], [-10.312, 13.757, 13.687], [-16.415, 14.389, 13.568], [-13.263, 15.834, 13.626], [-19.289, 16.589, 13.343], [-16.142, 17.979, 13.435], [-18.139, 18.355, 9.516], [-18.382, 14.78, 9.516], [-0.648, 5.483, 9.516], [-0.891, 1.907, 9.516], [-3.563, 7.628, 9.516], [-3.806, 4.052, 9.516], [-6.478, 9.774, 9.516], [-6.721, 6.198, 9.516], [-9.393, 11.919, 9.516], [-9.636, 8.343, 9.516], [-12.309, 14.064, 9.516], [-12.552, 10.489, 9.516], [-15.224, 16.21, 9.516], [-15.467, 12.634, 9.516], [-1.782, 3.814, 8.226], [1.377, 5.244, 8.226], [-4.697, 5.96, 8.226], [-1.539, 7.39, 8.226], [-7.612, 8.105, 8.226], [-4.454, 9.535, 8.226], [-10.527, 10.25, 8.226], [-7.369, 11.681, 8.226], [-13.442, 12.396, 8.226], [-10.284, 13.826, 8.226], [-16.358, 14.541, 8.226], [-13.199, 15.972, 8.226], [-19.273, 16.687, 8.226], [-16.114, 18.117, 8.226], [0.243, 3.576, 7.0], [0.0, 0.0, 7.0], [-2.672, 5.721, 7.0], [-2.915, 2.145, 7.0], [-5.588, 7.866, 7.0], [-5.83, 4.291, 7.0], [-8.503, 10.012, 7.0], [-8.746, 6.436, 7.0], [-11.418, 12.157, 7.0], [-11.661, 8.582, 7.0], [-14.333, 14.303, 7.0], [-14.576, 10.727, 7.0], [-17.248, 16.448, 7.0], [-17.491, 12.872, 7.0]]}, "structure_after_dft": {"cell_A": [[3.401, 5.006, 0.0], [-20.406, 15.018, 0.0], [0.0, 0.0, 31.117]], "symbols": ["Ti", "Ti", "S", "S", "S", "S", "S", "S", "Ti", "Ti", "S", "S", "S", "S", "S", "S", "Ti", "Ti", "S", "S", "S", "S", "S", "S", "Ti", "Ti", "S", "S", "S", "S", "S", "S", "Ti", "Ti", "S", "S", "S", "S", "S", "S", "Ti", "Ti", "S", "S", "S", "S", "S", "S", "Ti", "Ti", "S", "S", "S", "S", "S", "S", "Ti", "Ti", "S", "S", "S", "S", "S", "S", "Ti", "Ti", "S", "S", "S", "S", "S", "S", "Ca", "Ca", "Ca", "Ca", "Ca", "Ca", "Ca", "Ca", "Ca", "Ca", "Ca", "Ca", "Ca", "Ca", "N", "N", "N", "N", "N", "N", "N", "N", "N", "N", "N", "N", "N", "N", "Ca", "Ca", "Ca", "Ca", "Ca", "Ca", "Ca", "Ca", "Ca", "Ca", "Ca", "Ca", "Ca", "Ca", "Ca", "Ca", "Ca", "Ca", "Ca", "Ca", "Ca", "Ca", "Ca", "Ca", "Ca", "Ca", "Ca", "Ca", "N", "N", "N", "N", "N", "N", "N", "N", "N", "N", "N", "N", "N", "N", "Ca", "Ca", "Ca", "Ca", "Ca", "Ca", "Ca", "Ca", "Ca", "Ca", "Ca", "Ca", "Ca", "Ca"], "positions_A": [[-33.65, 34.385, 22.507], [-31.877, 36.887, 19.722], [-33.536, 35.443, 18.414], [-31.981, 35.404, 24.045], [-33.545, 38.018, 18.18], [-31.991, 38.398, 23.978], [-33.599, 36.876, 21.536], [-31.893, 34.368, 20.798], [-30.279, 29.344, 22.586], [-28.53, 31.807, 19.916], [-30.226, 30.727, 18.455], [-28.555, 30.348, 24.076], [-30.222, 32.88, 18.369], [-28.576, 33.344, 24.09], [-30.263, 31.856, 21.655], [-28.598, 29.33, 20.834], [-30.254, 34.372, 22.581], [-28.564, 36.882, 19.874], [-30.216, 35.717, 18.293], [-28.563, 35.385, 24.087], [-30.117, 38.296, 18.465], [-28.59, 38.372, 24.046], [-30.265, 36.89, 21.604], [-28.567, 34.356, 20.818], [-26.878, 29.312, 22.568], [-25.228, 31.836, 19.78], [-26.969, 30.439, 18.408], [-25.133, 30.295, 24.035], [-26.916, 33.039, 18.436], [-25.174, 33.315, 24.082], [-26.853, 31.812, 21.652], [-25.215, 29.318, 20.774], [-23.499, 24.289, 22.387], [-21.8, 26.771, 19.686], [-23.614, 25.786, 18.213], [-21.772, 25.314, 23.845], [-23.655, 27.938, 18.305], [-21.746, 28.258, 23.922], [-23.498, 26.793, 21.482], [-21.852, 24.293, 20.601], [-23.478, 29.29, 22.47], [-21.912, 31.848, 19.814], [-23.592, 30.653, 18.363], [-21.753, 30.297, 23.936], [-23.54, 33.235, 18.401], [-21.745, 33.264, 24.004], [-23.526, 31.828, 21.596], [-21.824, 29.305, 20.658], [-20.09, 24.306, 22.325], [-18.411, 26.781, 19.545], [-20.174, 25.351, 18.31], [-18.4, 25.338, 23.83], [-20.179, 27.926, 18.11], [-18.357, 28.284, 23.854], [-20.077, 26.784, 21.396], [-18.35, 24.314, 20.588], [-16.659, 19.37, 22.43], [-14.813, 21.826, 19.763], [-16.518, 20.758, 18.326], [-14.988, 20.41, 23.95], [-16.577, 22.874, 18.296], [-14.982, 23.351, 23.892], [-16.65, 21.848, 21.442], [-14.923, 19.354, 20.724], [-16.663, 24.338, 22.354], [-14.997, 26.84, 19.669], [-16.622, 25.618, 18.09], [-15.006, 25.388, 23.882], [-16.691, 28.203, 18.285], [-14.975, 28.31, 23.825], [-16.711, 26.824, 21.384], [-14.921, 24.343, 20.627], [0.156, 3.634, 15.694], [-0.138, -0.089, 15.813], [-2.586, 5.835, 15.699], [-2.908, 2.146, 15.698], [-5.376, 7.903, 15.877], [-5.694, 4.346, 15.833], [-8.372, 10.002, 16.097], [-8.606, 6.508, 16.043], [-11.43, 12.075, 16.172], [-11.643, 8.566, 16.136], [-14.505, 14.236, 16.141], [-14.704, 10.678, 16.11], [-17.432, 16.404, 15.936], [-17.69, 12.746, 16.042], [-3.749, 4.122, 14.498], [-0.645, 5.523, 14.393], [-6.603, 6.273, 14.625], [-3.468, 7.719, 14.472], [-9.559, 8.369, 14.765], [-6.36, 9.823, 14.727], [-12.566, 10.438, 14.829], [-9.347, 11.9, 14.821], [-15.564, 12.543, 14.79], [-12.368, 13.99, 14.838], [-18.499, 14.68, 14.668], [-15.351, 16.104, 14.718], [-0.922, 1.886, 14.499], [2.169, 3.285, 14.536], [-1.784, 3.831, 13.23], [1.378, 5.215, 13.236], [-4.66, 6.043, 13.308], [-1.504, 7.48, 13.227], [-7.557, 8.18, 13.517], [-4.404, 9.652, 13.412], [-10.513, 10.239, 13.634], [-7.33, 11.714, 13.592], [-13.488, 12.314, 13.65], [-10.309, 13.767, 13.657], [-16.432, 14.397, 13.544], [-13.273, 15.843, 13.597], [-19.306, 16.585, 13.352], [-16.164, 17.983, 13.429], [-18.139, 18.355, 9.553], [-18.382, 14.78, 9.553], [-0.648, 5.483, 9.553], [-0.891, 1.907, 9.553], [-3.563, 7.628, 9.553], [-3.806, 4.052, 9.553], [-6.478, 9.774, 9.553], [-6.721, 6.198, 9.553], [-9.393, 11.919, 9.553], [-9.636, 8.343, 9.553], [-12.309, 14.064, 9.553], [-12.552, 10.489, 9.553], [-15.224, 16.21, 9.553], [-15.467, 12.634, 9.553], [-1.782, 3.814, 8.231], [1.377, 5.244, 8.231], [-4.697, 5.96, 8.231], [-1.539, 7.39, 8.231], [-7.612, 8.105, 8.231], [-4.454, 9.535, 8.231], [-10.527, 10.25, 8.231], [-7.369, 11.681, 8.231], [-13.442, 12.396, 8.231], [-10.284, 13.826, 8.231], [-16.358, 14.541, 8.231], [-13.199, 15.972, 8.231], [-19.273, 16.687, 8.231], [-16.114, 18.117, 8.231], [0.243, 3.576, 7.044], [0.0, 0.0, 7.044], [-2.672, 5.721, 7.044], [-2.915, 2.145, 7.044], [-5.588, 7.866, 7.044], [-5.83, 4.291, 7.044], [-8.503, 10.012, 7.044], [-8.746, 6.436, 7.044], [-11.418, 12.157, 7.044], [-11.661, 8.582, 7.044], [-14.333, 14.303, 7.044], [-14.576, 10.727, 7.044], [-17.248, 16.448, 7.044], [-17.491, 12.872, 7.044]]}}, {"contact_thickness": "2 layers", "contact_strains": [0.0393, -0.0161], "area_A2": 170.26, "weight": 0.366, "values": {"electron_barrier_eV": 0.288, "hole_barrier_eV": 0.827, "work_function_of_slab_underside_eV": 3.564, "vacuum_level_change_on_adding_sheet_eV": 1.541, "rigid_work_of_separation_J_per_m2": 2.967, "spacing_between_outer_planes_A": 2.379}, "largest_force_eV_per_A": 0.022, "structure_from_learned_potential": {"cell_A": [[3.401, 10.012, 0.0], [-13.604, 10.012, 0.0], [0.0, 0.0, 30.867]], "symbols": ["Ti", "Ti", "S", "S", "S", "S", "S", "S", "Ti", "Ti", "S", "S", "S", "S", "S", "S", "Ti", "Ti", "S", "S", "S", "S", "S", "S", "Ti", "Ti", "S", "S", "S", "S", "S", "S", "Ti", "Ti", "S", "S", "S", "S", "S", "S", "Ti", "Ti", "S", "S", "S", "S", "S", "S", "Ti", "Ti", "S", "S", "S", "S", "S", "S", "Ti", "Ti", "S", "S", "S", "S", "S", "S", "Ti", "Ti", "S", "S", "S", "S", "S", "S", "Ti", "Ti", "S", "S", "S", "S", "S", "S", "Ca", "Ca", "Ca", "Ca", "Ca", "Ca", "Ca", "Ca", "Ca", "Ca", "Ca", "Ca", "Ca", "Ca", "Ca", "N", "N", "N", "N", "N", "N", "N", "N", "N", "N", "N", "N", "N", "N", "N", "Ca", "Ca", "Ca", "Ca", "Ca", "Ca", "Ca", "Ca", "Ca", "Ca", "Ca", "Ca", "Ca", "Ca", "Ca", "Ca", "Ca", "Ca", "Ca", "Ca", "Ca", "Ca", "Ca", "Ca", "Ca", "Ca", "Ca", "Ca", "Ca", "Ca", "N", "N", "N", "N", "N", "N", "N", "N", "N", "N", "N", "N", "N", "N", "N", "Ca", "Ca", "Ca", "Ca", "Ca", "Ca", "Ca", "Ca", "Ca", "Ca", "Ca", "Ca", "Ca", "Ca", "Ca"], "positions_A": [[-7.59, 18.757, 22.381], [-5.982, 21.212, 19.62], [-7.695, 19.799, 18.244], [-5.885, 19.776, 23.857], [-7.554, 22.316, 18.076], [-5.893, 22.723, 23.798], [-7.64, 21.236, 21.377], [-5.885, 18.771, 20.624], [-7.58, 23.755, 22.302], [-5.861, 26.314, 19.587], [-7.518, 25.177, 18.108], [-5.892, 24.761, 23.814], [-7.579, 27.665, 18.286], [-5.899, 27.744, 23.867], [-7.551, 26.27, 21.4], [-5.887, 23.757, 20.54], [-4.191, 13.753, 22.349], [-2.453, 16.178, 19.597], [-4.073, 14.922, 18.228], [-2.475, 14.757, 23.839], [-4.184, 17.463, 18.317], [-2.488, 17.74, 23.819], [-4.164, 16.244, 21.396], [-2.473, 13.752, 20.615], [-4.17, 18.773, 22.337], [-2.469, 21.323, 19.607], [-4.304, 20.166, 18.088], [-2.484, 19.78, 23.832], [-4.213, 22.361, 18.13], [-2.498, 22.736, 23.82], [-4.207, 21.26, 21.355], [-2.484, 18.783, 20.557], [-4.201, 23.756, 22.318], [-2.453, 26.256, 19.597], [-4.07, 25.102, 18.07], [-2.499, 24.773, 23.825], [-4.184, 27.642, 18.37], [-2.471, 27.749, 23.836], [-4.174, 26.262, 21.388], [-2.497, 23.772, 20.58], [-0.761, 13.736, 22.349], [0.902, 16.185, 19.613], [-0.681, 14.793, 18.223], [0.946, 14.75, 23.825], [-0.8, 17.283, 18.136], [0.874, 17.721, 23.831], [-0.774, 16.223, 21.388], [0.954, 13.73, 20.581], [-0.802, 18.752, 22.314], [0.876, 21.357, 19.568], [-0.887, 20.235, 18.062], [0.877, 19.761, 23.822], [-0.796, 22.741, 18.198], [0.924, 22.733, 23.834], [-0.794, 21.286, 21.37], [0.875, 18.737, 20.553], [2.578, 8.736, 22.381], [4.266, 11.157, 19.551], [2.506, 9.822, 18.34], [4.285, 9.758, 23.866], [2.643, 12.394, 18.062], [4.337, 12.722, 23.807], [2.595, 11.231, 21.367], [4.292, 8.737, 20.657], [2.65, 13.741, 22.317], [4.397, 16.284, 19.63], [2.718, 15.134, 18.158], [4.338, 14.761, 23.807], [2.634, 17.329, 18.143], [4.273, 17.728, 23.857], [2.629, 16.239, 21.372], [4.34, 13.748, 20.539], [2.56, 18.732, 22.338], [4.267, 21.253, 19.58], [2.498, 20.057, 18.259], [4.257, 19.766, 23.835], [2.612, 22.61, 18.218], [4.347, 22.724, 23.818], [2.582, 21.262, 21.374], [4.266, 18.739, 20.623], [-0.046, 0.027, 15.782], [-12.577, 13.37, 15.934], [-2.572, 2.659, 15.868], [-11.478, 16.659, 15.737], [-1.56, 6.03, 15.696], [-5.184, 5.429, 15.807], [-0.277, 9.273, 15.743], [-3.945, 8.675, 15.74], [-7.607, 8.073, 15.695], [-2.711, 11.939, 15.937], [-6.308, 11.328, 15.842], [-10.025, 10.701, 15.826], [-5.391, 14.694, 15.812], [-8.976, 13.994, 15.914], [-7.84, 17.298, 15.713], [-1.069, 4.013, 14.511], [0.102, 7.319, 14.445], [-3.558, 6.688, 14.436], [1.262, 10.669, 14.529], [-2.339, 9.992, 14.513], [-5.982, 9.362, 14.477], [-4.675, 3.346, 14.574], [-4.887, 12.695, 14.519], [-8.508, 12.027, 14.535], [-7.192, 6.041, 14.479], [-7.405, 15.341, 14.458], [-11.027, 14.671, 14.511], [-9.643, 8.684, 14.494], [-9.862, 18.015, 14.49], [-12.133, 11.369, 14.531], [-0.557, 2.02, 13.366], [0.548, 5.286, 13.32], [-3.116, 4.638, 13.338], [1.727, 8.676, 13.296], [-1.929, 8.012, 13.259], [-5.571, 7.349, 13.268], [-0.773, 11.364, 13.372], [-4.372, 10.714, 13.335], [-8.037, 10.06, 13.321], [-3.295, 13.998, 13.396], [-6.932, 13.33, 13.356], [-10.547, 12.685, 13.376], [-5.799, 16.672, 13.282], [-9.43, 15.971, 13.309], [-11.664, 9.366, 13.326], [-9.75, 18.022, 9.485], [-12.017, 11.347, 9.485], [1.36, 10.679, 9.485], [-10.883, 14.684, 9.485], [-0.907, 4.005, 9.485], [-1.134, 13.349, 9.485], [0.227, 7.342, 9.485], [-3.401, 6.675, 9.485], [-7.029, 6.007, 9.485], [-2.267, 10.012, 9.485], [-5.895, 9.344, 9.485], [-9.523, 8.677, 9.485], [-4.762, 12.682, 9.485], [-8.389, 12.014, 9.485], [-7.256, 15.352, 9.485], [-0.454, 2.002, 8.198], [0.68, 5.34, 8.198], [-2.948, 4.672, 8.198], [1.814, 8.677, 8.198], [-1.814, 8.01, 8.198], [-5.442, 7.342, 8.198], [-0.68, 11.347, 8.198], [-4.308, 10.679, 8.198], [-7.936, 10.012, 8.198], [-3.174, 14.017, 8.198], [-6.802, 13.349, 8.198], [-10.43, 12.682, 8.198], [-5.668, 16.687, 8.198], [-9.296, 16.019, 8.198], [-11.564, 9.344, 8.198], [0.0, 0.0, 7.0], [-12.47, 13.349, 7.0], [-2.494, 2.67, 7.0], [-11.337, 16.687, 7.0], [-1.36, 6.007, 7.0], [-4.988, 5.34, 7.0], [-0.227, 9.344, 7.0], [-3.854, 8.677, 7.0], [-7.482, 8.01, 7.0], [-2.721, 12.014, 7.0], [-6.349, 11.347, 7.0], [-9.976, 10.679, 7.0], [-5.215, 14.684, 7.0], [-8.843, 14.017, 7.0], [-7.709, 17.354, 7.0]]}, "structure_after_dft": {"cell_A": [[3.401, 10.012, 0.0], [-13.604, 10.012, 0.0], [0.0, 0.0, 30.867]], "symbols": ["Ti", "Ti", "S", "S", "S", "S", "S", "S", "Ti", "Ti", "S", "S", "S", "S", "S", "S", "Ti", "Ti", "S", "S", "S", "S", "S", "S", "Ti", "Ti", "S", "S", "S", "S", "S", "S", "Ti", "Ti", "S", "S", "S", "S", "S", "S", "Ti", "Ti", "S", "S", "S", "S", "S", "S", "Ti", "Ti", "S", "S", "S", "S", "S", "S", "Ti", "Ti", "S", "S", "S", "S", "S", "S", "Ti", "Ti", "S", "S", "S", "S", "S", "S", "Ti", "Ti", "S", "S", "S", "S", "S", "S", "Ca", "Ca", "Ca", "Ca", "Ca", "Ca", "Ca", "Ca", "Ca", "Ca", "Ca", "Ca", "Ca", "Ca", "Ca", "N", "N", "N", "N", "N", "N", "N", "N", "N", "N", "N", "N", "N", "N", "N", "Ca", "Ca", "Ca", "Ca", "Ca", "Ca", "Ca", "Ca", "Ca", "Ca", "Ca", "Ca", "Ca", "Ca", "Ca", "Ca", "Ca", "Ca", "Ca", "Ca", "Ca", "Ca", "Ca", "Ca", "Ca", "Ca", "Ca", "Ca", "Ca", "Ca", "N", "N", "N", "N", "N", "N", "N", "N", "N", "N", "N", "N", "N", "N", "N", "Ca", "Ca", "Ca", "Ca", "Ca", "Ca", "Ca", "Ca", "Ca", "Ca", "Ca", "Ca", "Ca", "Ca", "Ca"], "positions_A": [[-7.596, 18.759, 22.38], [-5.971, 21.196, 19.626], [-7.69, 19.818, 18.268], [-5.884, 19.782, 23.852], [-7.551, 22.299, 18.092], [-5.893, 22.731, 23.793], [-7.63, 21.242, 21.391], [-5.899, 18.77, 20.621], [-7.58, 23.756, 22.288], [-5.867, 26.32, 19.59], [-7.526, 25.195, 18.127], [-5.89, 24.767, 23.812], [-7.604, 27.667, 18.303], [-5.905, 27.748, 23.873], [-7.564, 26.274, 21.41], [-5.886, 23.762, 20.534], [-4.196, 13.754, 22.35], [-2.467, 16.172, 19.605], [-4.09, 14.917, 18.262], [-2.474, 14.761, 23.845], [-4.202, 17.466, 18.336], [-2.495, 17.745, 23.818], [-4.172, 16.243, 21.407], [-2.474, 13.746, 20.618], [-4.176, 18.77, 22.323], [-2.474, 21.315, 19.608], [-4.284, 20.138, 18.1], [-2.489, 19.783, 23.821], [-4.223, 22.355, 18.131], [-2.505, 22.74, 23.82], [-4.206, 21.259, 21.359], [-2.487, 18.776, 20.55], [-4.205, 23.764, 22.306], [-2.469, 26.257, 19.607], [-4.079, 25.112, 18.106], [-2.501, 24.778, 23.827], [-4.204, 27.661, 18.384], [-2.474, 27.756, 23.841], [-4.183, 26.265, 21.402], [-2.495, 23.77, 20.579], [-0.764, 13.733, 22.354], [0.889, 16.176, 19.619], [-0.694, 14.791, 18.246], [0.952, 14.756, 23.824], [-0.81, 17.266, 18.14], [0.87, 17.727, 23.828], [-0.778, 16.219, 21.4], [0.947, 13.725, 20.583], [-0.805, 18.753, 22.302], [0.879, 21.356, 19.587], [-0.872, 20.258, 18.058], [0.874, 19.765, 23.82], [-0.801, 22.732, 18.212], [0.918, 22.735, 23.843], [-0.803, 21.284, 21.381], [0.87, 18.736, 20.551], [2.576, 8.74, 22.381], [4.269, 11.164, 19.573], [2.503, 9.826, 18.364], [4.284, 9.763, 23.874], [2.648, 12.394, 18.102], [4.34, 12.729, 23.811], [2.594, 11.235, 21.389], [4.286, 8.74, 20.656], [2.65, 13.736, 22.311], [4.384, 16.297, 19.64], [2.714, 15.136, 18.163], [4.342, 14.765, 23.8], [2.608, 17.342, 18.15], [4.265, 17.728, 23.856], [2.62, 16.24, 21.375], [4.338, 13.737, 20.537], [2.559, 18.738, 22.328], [4.273, 21.257, 19.597], [2.506, 20.072, 18.275], [4.253, 19.766, 23.845], [2.618, 22.61, 18.245], [4.349, 22.73, 23.829], [2.582, 21.261, 21.392], [4.267, 18.738, 20.623], [-0.007, 0.014, 15.815], [-12.551, 13.36, 15.972], [-2.545, 2.648, 15.894], [-11.445, 16.654, 15.751], [-1.527, 6.024, 15.701], [-5.147, 5.415, 15.808], [-0.248, 9.26, 15.766], [-3.914, 8.663, 15.761], [-7.575, 8.054, 15.714], [-2.692, 11.934, 15.95], [-6.278, 11.307, 15.874], [-9.99, 10.68, 15.863], [-5.365, 14.68, 15.822], [-8.959, 13.976, 15.943], [-7.804, 17.277, 15.729], [-1.039, 4.004, 14.546], [0.134, 7.31, 14.45], [-3.523, 6.677, 14.436], [1.297, 10.659, 14.563], [-2.3, 9.978, 14.546], [-5.944, 9.343, 14.511], [-4.645, 3.334, 14.588], [-4.851, 12.678, 14.547], [-8.475, 12.011, 14.566], [-7.16, 6.024, 14.504], [-7.37, 15.323, 14.47], [-10.993, 14.662, 14.546], [-9.606, 8.666, 14.525], [-9.827, 18.003, 14.521], [-12.099, 11.359, 14.564], [-0.523, 2.01, 13.404], [0.583, 5.272, 13.348], [-3.08, 4.624, 13.355], [1.762, 8.67, 13.328], [-1.896, 8.006, 13.276], [-5.541, 7.341, 13.29], [-0.739, 11.349, 13.398], [-4.342, 10.698, 13.365], [-8.005, 10.047, 13.358], [-3.268, 13.984, 13.409], [-6.904, 13.31, 13.383], [-10.519, 12.673, 13.412], [-5.767, 16.66, 13.308], [-9.397, 15.958, 13.339], [-11.629, 9.356, 13.365], [-9.75, 18.022, 9.458], [-12.017, 11.347, 9.458], [1.36, 10.679, 9.458], [-10.883, 14.684, 9.458], [-0.907, 4.005, 9.458], [-1.134, 13.349, 9.458], [0.227, 7.342, 9.458], [-3.401, 6.675, 9.458], [-7.029, 6.007, 9.458], [-2.267, 10.012, 9.458], [-5.895, 9.344, 9.458], [-9.523, 8.677, 9.458], [-4.762, 12.682, 9.458], [-8.389, 12.014, 9.458], [-7.256, 15.352, 9.458], [-0.454, 2.002, 8.146], [0.68, 5.34, 8.146], [-2.948, 4.672, 8.146], [1.814, 8.677, 8.146], [-1.814, 8.01, 8.146], [-5.442, 7.342, 8.146], [-0.68, 11.347, 8.146], [-4.308, 10.679, 8.146], [-7.936, 10.012, 8.146], [-3.174, 14.017, 8.146], [-6.802, 13.349, 8.146], [-10.43, 12.682, 8.146], [-5.668, 16.687, 8.146], [-9.296, 16.019, 8.146], [-11.564, 9.344, 8.146], [0.0, 0.0, 6.976], [-12.47, 13.349, 6.976], [-2.494, 2.67, 6.976], [-11.337, 16.687, 6.976], [-1.36, 6.007, 6.976], [-4.988, 5.34, 6.976], [-0.227, 9.344, 6.976], [-3.854, 8.677, 6.976], [-7.482, 8.01, 6.976], [-2.721, 12.014, 6.976], [-6.349, 11.347, 6.976], [-9.976, 10.679, 6.976], [-5.215, 14.684, 6.976], [-8.843, 14.017, 6.976], [-7.709, 17.354, 6.976]]}}], "notes_on_the_results": {"notes": ["in the first cell, the contact's top layer has distorted, by up to 0.30 Å, as in a charge density wave that fits this cell or by the sheet's pull, while the slab's bottom was held flat, so the barriers and the step in the vacuum level include any change that this makes in the contact", "in the second cell, the contact's top layer has distorted, by up to 0.17 Å, as in a charge density wave that fits this cell or by the sheet's pull, while the slab's bottom was held flat, so the barriers and the step in the vacuum level include any change that this makes in the contact", "in the slab's own method the sheet's conduction edge lies at −0.17 eV from the Fermi level, so with 0.1 eV of smearing electrons enter that band and hold the Fermi level there; the electron barrier uses HSE06's edge with its spin–orbit shift, which lies at +0.37 eV from that one", "a bond in the sheet has changed by over 10%, so the barriers only say where the free sheet's edges would lie"]}, "run_times": ["starting structure from the learned potential PET-MAD, 2 runs (156 to 170 atoms): 106 to 115 s each on 16 vCPUs (AMD EPYC).", "r²SCAN+rVV10 relaxation in our DFT code, 2 runs (156 to 170 atoms): 428 to 544 s each on 60 vCPUs (AMD EPYC).", "r²SCAN+rVV10 single point in our DFT code, 2 runs (156 to 170 atoms): 201 to 246 s each on 60 vCPUs (AMD EPYC).", "r²SCAN+rVV10 single points on the whole and its two parts in our DFT code, 2 runs (156 to 170 atoms): 394 to 436 s each on 60 vCPUs (Intel Xeon)."]}